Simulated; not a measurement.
{"formula": "Ni3CuAl4", "space_group": "P4/mmm", "property": "Bader charges", "method": {"name": "r²SCAN, with Bader's analysis of the density", "program": "our DFT code", "known_error": "In our tests on over 100 crystals, our DFT code's and VASP's mean charges of an element differed by 0.01 e in the median, and by about 0.3 e at most, in perchlorates, where our DFT code's match a calculation with all the electrons."}, "notes": ["Sites are numbered by element in the order of the structure's list, and are given only where an element's atoms differ by 0.05 e or more.", "A Bader charge is not an oxidation state: in a salt it's usually smaller, and in an alloy it also counts how the atoms share the space.", "Our own script averages the atoms' charges, and gives any maximum of the density on a bond between two like atoms of a non-metal or metalloid to those atoms.", "Electrons between the atoms, as in an electride, count as an atom's unless the density has a maximum there."], "structure": {"cell": {"a": 2.883, "c": 11.552}, "sites": [["Ni", "1a", 0, 0, 0], ["Ni", "2g", 0, 0, 0.2466], ["Cu", "1b", 0, 0, 0.5], ["Al", "2h", 0.5, 0.5, 0.1225], ["Al", "2h", 0.5, 0.5, 0.3665]], "relaxed_in": "r²SCAN", "starting_structure": "a calculated one from the Alexandria database"}, "values": {"mean_charges_e": {"Ni": -1.94, "Cu": -1.39, "Al": 1.8}, "charges_of_unlike_sites_e": {"Ni1": -1.89, "Ni2": -1.96, "Al1": 1.87, "Al2": 1.74}, "mean_basin_volumes_Å3": {"Ni": 18.0, "Cu": 17.3, "Al": 6.2}}, "ground_state": {"method": "r²SCAN", "program": "our DFT code", "energy_above_hull_meV_per_atom": 11, "magnetic_order": "none"}, "run_times": {"this_property": ["Our DFT code, r²SCAN single point with Bader charges (8 atoms, 864 k-points): 32 s on 4 vCPUs (AMD EPYC)."]}}